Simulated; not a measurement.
{"formula": "Rb2UTaO6", "space_group": "Fm-3m", "property": "Bader charges", "method": {"name": "r²SCAN+U (U = 1 eV on uranium), with Bader's analysis of the density", "program": "our DFT code", "known_error": "In our tests on over 100 crystals, our DFT code's and VASP's mean charges of an element differed by 0.01 e in the median, and by about 0.3 e at most, in perchlorates, where our DFT code's match a calculation with all the electrons."}, "notes": ["A Bader charge is not an oxidation state: in a salt it's usually smaller, and in an alloy it also counts how the atoms share the space.", "Our own script averages the atoms' charges, and gives any maximum of the density on a bond between two like atoms of a non-metal or metalloid to those atoms.", "The values leave out spin–orbit coupling.", "The remaining notes are on the crystal's structure and ground state.", "The ground state's moments on uranium are the spins alone, without the orbital moments that spin–orbit coupling brings. The real moments on uranium, and their order, may be quite different, or they may vanish.", "In our tests on UO₂, CeO₂ and CeF₃, the gap in r²SCAN+U was about 1 to 3 eV too narrow (against the measured gaps in Chen and Kaltsoyannis, J. Phys. Chem. C 126, 11426, 2022; Lukens et al., Chemical Science, 2023; and Itoh et al., Journal of Luminescence, 2009).", "With spin–orbit coupling a gap in r²SCAN+U is usually too narrow, so it needn't be nearer the real one than the gap without.", "r²SCAN+U can choose the wrong magnetic order, or give one to a crystal that really has none."], "structure": {"cell": {"a": 8.371}, "sites": [["Rb", "8c", 0.25, 0.25, 0.25], ["U", "4a", 0, 0, 0], ["Ta", "4b", 0.5, 0.5, 0.5], ["O", "24e", 0.2601, 0, 0]], "relaxed_in": "r²SCAN+U (U = 1 eV on uranium)", "starting_structure": "a calculated one from the Alexandria database"}, "values": {"mean_charges_e": {"Rb": 0.83, "U": 2.85, "Ta": 3.02, "O": -1.26}, "mean_basin_volumes_Å3": {"Rb": 20.4, "U": 15.2, "Ta": 9.2, "O": 13.6}}, "ground_state": {"method": "r²SCAN+U", "program": "our DFT code", "energy_above_hull_meV_per_atom": 12, "magnetic_order": "antiferromagnetic"}, "run_times": {"this_property": ["Our DFT code, r²SCAN+U single point with Bader charges (20 atoms, 256 k-points, spin-polarised): 43 s on 16 vCPUs (Intel Xeon)."]}}